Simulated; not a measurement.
{"formula": "C10H12N4O", "space_group": "P2/c", "property": "effective masses", "method": {"name": "r²SCAN+rVV10 without spin–orbit coupling or phonons, as the bare bands' conductivity masses, averaged over each edge's carriers at 300 K", "program": "The DFT code and BoltzTraP2 26.3.1", "known_error": "We have no test on crystals of molecules, whose masses depend strongly on the functional, and whose real carriers often hop as small polarons."}, "notes": ["A carrier's mass is the harmonic mean over directions.", "The distance to the next band is the least at one k-point, among the states within 0.1 eV of the edge.", "Coordinates of k are in the reciprocal axes of the conventional cell."], "caution": "The crystal's structure or ground state is in some doubt; see the notes after the results.", "values": {"electron_mass_mₑ": 2.3, "electron_masses_by_direction_mₑ": {"along b": 1.5, "along c": 2.1, "normal to the bc plane": 5.7}, "electron_density_of_states_mass_mₑ": 2.1, "effective_density_of_conduction_states_at_300_K_per_cm3": 7.7e+19, "conduction_bottom_at": "Γ", "distance_to_the_next_conduction_band_eV": 0.54, "hole_mass_mₑ": 2.2, "hole_masses_by_direction_mₑ": {"along b": 1.3, "at 23° from c": 2.3, "at 6° from [101]": 6.2}, "hole_density_of_states_mass_mₑ": 2.5, "effective_density_of_valence_states_at_300_K_per_cm3": 9.8e+19, "valence_top_at": "zone-boundary point k = (0.5, 0, 0)", "distance_to_the_next_valence_band_eV": 0.25}, "structure": {"cell": {"a": 11.871, "b": 6.38, "c": 6.63, "beta": 105.06}, "sites": [["C", "4g", 0.1424, 0.0195, 0.0018], ["C", "4g", 0.2298, 0.1584, 0.9718], ["C", "4g", 0.3085, 0.4458, 0.8745], ["C", "4g", 0.3486, 0.1196, -0.0001], ["C", "4g", 0.3981, 0.3009, 0.9392], ["H", "4g", 0.0123, 0.3107, 0.1403], ["H", "4g", 0.1275, 0.4295, 0.8494], ["H", "4g", 0.1669, 0.1449, 0.5312], ["H", "4g", 0.3099, 0.3975, 0.3135], ["H", "4g", 0.3922, -0.0245, 0.0602], ["H", "4g", 0.488, 0.3262, 0.9405], ["O", "2e", 0, 0.4064, 0.25], ["N", "4g", 0.0368, 0.0809, 0.9913], ["N", "4g", 0.208, 0.3592, 0.8956]], "relaxed_in": "r²SCAN+rVV10", "starting_structure": "a measured one from the Crystallography Open Database"}, "ground_state": {"method": "r²SCAN+rVV10", "program": "dft", "energy_above_hull_meV_per_atom": 220, "magnetic_order": "none"}, "notes_on_the_results": {"notes": ["The remaining notes are on the crystal's structure and ground state.", "Its volume ends 8% smaller than in the measured structure from which it began. The calculation leaves out thermal and zero-point expansion.", "In our tests on crystals of molecules, so narrow a gap in r²SCAN+rVV10 was typically 25 to 40% narrower than HSE06's, which may itself be too narrow."]}, "run_times": {"this_property": ["r²SCAN+rVV10 single point with band energies, 5 runs (54 atoms, 24 k-points): from 13 s (bands at 39 k-points) to 31 s (bands at 320 k-points) on 16 vCPUs (AMD EPYC), summing to 1.9 min.", "BoltzTraP2, band interpolation and Boltzmann transport (54 atoms, 4 bands, 516 irreducible k-points): 3 s on 4 vCPUs (AMD EPYC).", "Together these used 31 vCPU-minutes."]}}